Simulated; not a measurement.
{"formula": "RbNa2Au3As2", "space_group": "R-3m", "property": "effective masses", "method": {"name": "r²SCAN+rVV10 without spin–orbit coupling or phonons, as the bare bands' conductivity masses, averaged over each edge's carriers at 300 K", "program": "The DFT code and BoltzTraP2 26.3.1"}, "notes": ["A carrier's mass is the harmonic mean over directions.", "The distance to the next band is the least at one k-point, among the states within 0.1 eV of the edge.", "Spin–orbit coupling on its heavy atoms can change the masses markedly.", "Spin–orbit coupling splits a degenerate valence top, and can make the holes' density-of-states mass lighter.", "Coordinates of k are in the reciprocal axes of the conventional cell.", "The remaining notes are on the crystal's structure and ground state.", "The ground state's two gaps alone don't show whether spin–orbit coupling has inverted the bands.", "With spin–orbit coupling a gap in r²SCAN+rVV10 is usually too narrow, unless the bands are inverted, so it needn't be nearer the real one than the gap without."], "caution": "Some of these results are doubtful; see the notes after them.", "structure": {"cell": {"a": 5.815, "c": 19.708}, "sites": [["Rb", "3a", 0, 0, 0], ["Na", "6c", 0, 0, 0.417], ["Au", "9d", 0.5, 0, 0.5], ["As", "6c", 0, 0, 0.2623]], "relaxed_in": "r²SCAN+rVV10", "starting_structure": "a calculated one, made by putting other elements into a structure from the Materials Project or the Crystallography Open Database and relaxing it with the learned potential PET-OMat"}, "values": {"electron_mass_mₑ": 0.22, "electron_masses_by_direction_mₑ": {"in the ab plane": 0.16, "along c": 0.66}, "electron_density_of_states_mass_mₑ": 0.87, "effective_density_of_conduction_states_at_300_K_per_cm3": 2.1e+19, "conduction_bottom_at": "zone-boundary point k = (0, 0.5, 1)", "distance_to_the_next_conduction_band_eV": 0.9, "hole_mass_mₑ": 0.28, "hole_masses_by_direction_mₑ": {"in the ab plane": 0.2, "along c": 1.1}, "hole_density_of_states_mass_mₑ": 0.54, "effective_density_of_valence_states_at_300_K_per_cm3": 1e+19, "valence_top_at": "zone-boundary point k = (0, 0, 1.5)", "distance_to_the_next_valence_band_eV": 0.0}, "ground_state": {"method": "r²SCAN+rVV10", "program": "dft", "energy_above_hull_meV_per_atom": 0, "magnetic_order": "none"}, "notes_on_the_results": {"notes": ["Two bands meet at the valence top, to within 5 meV.", "The remaining notes are on the crystal's structure and ground state.", "In r²SCAN+rVV10, a gap as narrow as this crystal's is often half the real one, or less."], "on_the_method": {"known_error": "Spin–orbit coupling takes much of this crystal's gap, so these masses can be far off, which our tests don't cover."}}, "run_times": {"this_property": ["r²SCAN+rVV10 single point with band energies (8 atoms, 162 k-points, bands at 32 k-points): 12 s on 4 vCPUs (AMD EPYC).", "r²SCAN+rVV10 single point with band energies, 5 runs (8 atoms, 162 k-points): from 9 s (bands at 153 k-points) to 18 s (bands at 320 k-points) on 16 vCPUs (AMD EPYC), summing to 72 s.", "BoltzTraP2, band interpolation and Boltzmann transport (8 atoms, 3 bands, 661 irreducible k-points): 19 s on 4 vCPUs (AMD EPYC).", "Together these used 21 vCPU-minutes."]}}